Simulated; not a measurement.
{"formula": "Mg2Ni3Sb", "space_group": "R-3m", "property": "Bader charges", "method": {"name": "r²SCAN, with Bader's analysis of the density", "program": "our DFT code", "known_error": "In our tests on over 100 crystals, our DFT code's and VASP's mean charges of an element differed by 0.01 e in the median, and by about 0.3 e at most, in perchlorates, where our DFT code's match a calculation with all the electrons."}, "notes": ["A Bader charge is not an oxidation state: in a salt it's usually smaller, and in an alloy it also counts how the atoms share the space.", "Our own script averages the atoms' charges, and gives any maximum of the density on a bond between two like atoms of a non-metal or metalloid to those atoms.", "Electrons between the atoms, as in an electride, count as an atom's unless the density has a maximum there.", "The values leave out spin–orbit coupling."], "values": {"mean_charges_e": {"Mg": 1.59, "Ni": -0.83, "Sb": -0.68}, "mean_basin_volumes_Å3": {"Mg": 6.0, "Ni": 17.8, "Sb": 24.1}}, "structure": {"cell": {"a": 5.107, "c": 11.898}, "sites": [["Mg", "6c", 0, 0, 0.3785], ["Ni", "9d", 0.5, 0, 0.5], ["Sb", "3a", 0, 0, 0]], "relaxed_in": "r²SCAN", "starting_structure": "a calculated one from the Alexandria database"}, "ground_state": {"method": "r²SCAN", "program": "our DFT code", "energy_above_hull_meV_per_atom": 74, "magnetic_order": "none"}, "run_times": {"this_property": ["Our DFT code, r²SCAN single point with Bader charges (6 atoms, 10×10×10 k-mesh): 19 s on 4 vCPUs (AMD EPYC)."]}}